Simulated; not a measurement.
{"formula": "HfZn8", "space_group": "I4/mmm", "property": "orbital make-up of the electronic states", "method": {"name": "r²SCAN, with Löwdin's projections of the states", "program": "our DFT code", "known_error": "In our tests on 61 crystals, our DFT code and VASP agreed within 0.05 eV on a centre and 1 point on a share nine times in ten, but another choice of orbitals often changes a share by 10 to 60% of itself, and typically moves a centre by 0.1 eV, or by 0.3 for an early metal's d and 0.7 for a metal's p."}, "notes": ["Our DFT code projects the states on free atoms' orbitals, made orthogonal by Löwdin's method, and our own script averages over energy, so counts and shares are approximate.", "A shell's centre is the mean energy of the middle 80% of its filled states, over all its element's atoms, and its marks are the means around their 10% and 90% points. Its count includes its share of the bonds, so a formally empty shell has one too.", "In our tests against measurement (in arXiv:1505.05245 and arXiv:2007.11150), r²SCAN put the d states of Zn and Cd 1.6 to 3.2 eV too high.", "Energies are from the Fermi level, and states are counted down to −17 eV. A shell may have gaps between its marks, so its centre is a mean and needn't be a level. Weight in a distant band can pull a mark far out, and the centre too.", "Densities of states are of both spins, and are converged to about 5%, except beside narrow peaks and in dips. Those at the Fermi level are averaged over about 0.1 eV, so beside a steep edge they take in its tail.", "These states are calculated without spin–orbit coupling, which would split Hf 5d."], "caution": "Some of these results are doubtful; see the notes after them.", "structure": {"cell": {"a": 8.276, "c": 3.932}, "sites": [["Hf", "2a", 0, 0, 0], ["Zn", "8h", 0.3231, 0.3231, 0], ["Zn", "8i", 0.3407, 0, 0]], "relaxed_in": "r²SCAN", "starting_structure": "a calculated one from the Alexandria database"}, "values": {"filled_shells": {"Hf 5d": {"electrons_per_atom": 4.2, "centre_eV": -2.3, "lower_mark_eV": -6.6, "upper_mark_eV": -0.5}, "Zn 3d": {"electrons_per_atom": 10.0, "centre_eV": -7.85, "lower_mark_eV": -8.5, "upper_mark_eV": -7.3}}, "states_at_the_fermi_level_per_eV_per_atom": 0.3, "mean_states_per_eV_per_atom_in_ranges_from_the_fermi_level": {"−1.5 to 0 eV": 0.3, "−0.3 to 0 eV": 0.34, "0 to 0.3 eV": 0.32, "0 to 1.5 eV": 0.33}, "shares_at_the_fermi_level_percent": {"Hf 5d": 30, "Zn 3d": 3, "the rest": 68}, "states_at_the_fermi_level_per_eV_per_atom_of_its_element": {"Hf 5d": 0.82, "Zn 3d": 0.009}}, "ground_state": {"method": "r²SCAN", "program": "our DFT code", "energy_above_hull_meV_per_atom": 76, "magnetic_order": "none"}, "notes_on_the_results": {"notes": ["Within 1.5 eV of the Fermi level the density of states, per eV and atom and averaged over about 0.1 eV, is highest (0.37) at the lower end of that range. Within 1.5 eV of the Fermi level it is lowest (0.23) at −0.60 eV.", "The rest of the states lies in shells that aren't named, such as most elements' outer s, or in no orbital, as between the atoms. At the Fermi level it is so large that the named shells are a poor description. Most metals' empty p shells aren't projected on, so their neighbours' counts and shares take in part of that weight."]}, "run_times": {"this_property": ["Our DFT code, r²SCAN single point with density of states (9 atoms, 10×10×10 k-mesh, 19×19×19 k-mesh for the density of states): 31 s on 16 vCPUs (AMD EPYC)."]}}